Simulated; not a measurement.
{"formula": "CaY2ZrO6", "space_group": "R3", "property": "point defect", "of": {"defect": "Y on Ca's site"}, "method": {"name": "DD-RSH-CAM supercell at one k-point, with the atoms held where r²SCAN left them after a search in PBEsol, and corrected for its size", "program": "VASP 6.6.1, with our DFT code for the band gap and the permittivities, and pydefect 0.10.1 for the correction"}, "notes": ["Charges from +1 to −3 were calculated, in a supercell of 60 atoms whose images lie 10.0 Å apart. There, at one mean-value k-point, away from Γ, VASP relaxed 21 defect structures with PBEsol, and then, with r²SCAN, the best at each charge that the defect held. A relaxation stops, often at its first step in the second functional, once it is predicted to gain under 4 meV more in the first or 8 meV in the second, and that gain is counted. One that runs out of steps may have up to 50 meV left. The size correction (after Kumagai and Oba) uses a static permittivity of 14.8 to 15.3 by axis.", "This Y has its usual valence at a charge of +1, so at −2 the last electrons may be trapped on the host's atoms beside it. Only the nearest neighbours are listed, so longer bonds may be left out.", "The remaining notes are on the crystal's structure and ground state.", "The gap in r²SCAN is typically 20 to 30% too narrow, by our tests."], "caution": "Some of these results are doubtful; see the notes after them.", "values": {"host_band_gap_eV": 7.58, "stable_charges": null, "transition_levels": [{"charges": "+1/0", "above_valence_band_eV": 6.85, "below_conduction_band_eV": 0.73}, {"charges": "0/-2", "above_valence_band_eV": null, "below_conduction_band_eV": null}]}, "structure": {"cell": {"a": 5.707, "c": 14.949}, "sites": [["Ca", "3a", 0, 0, 0], ["Y", "3a", 0, 0, 0.2188], ["Y", "3a", 0, 0, 0.7207], ["Zr", "3a", 0, 0, 0.5086], ["O", "9b", 0.01, 0.3697, 0.7807], ["O", "9b", 0.0586, 0.6748, 0.2741]], "relaxed_in": "r²SCAN", "starting_structure": "a calculated one from the Alexandria database"}, "ground_state": {"method": "r²SCAN", "program": "our DFT code", "energy_above_hull_meV_per_atom": 43, "magnetic_order": "none"}, "notes_on_the_results": {"notes": ["VASP then ran DD-RSH-CAM on five of the defect's structures and on the perfect cell, with the atoms held. Those are the states that were stable in r²SCAN or might become so, and the hybrid hasn't tested any other charge. The valence-band top is the perfect cell's highest level, moved by r²SCAN's step from its k-point to the true top, and the gap of 7.6 eV is DD-RSH-CAM's by our DFT code. DD-RSH-CAM's share of exact exchange falls from 100% at short range to 26% at long range, which is the inverse of the crystal's electronic permittivity, and is half way between at 0.3 Å. Where a band edge is made of d levels whose shell isn't full, DD-RSH-CAM's gap can be far too wide: by 1 to 3 eV in the monoxides from MnO to NiO (Liu et al., 2020, J. Phys.: Condens. Matter 32, 015502). In our tests it is 0.7 eV too wide in TiO₂, whose shell is empty, and in LiCoO₂, whose cobalt has no moment, it is 6.5 eV where HSE06 gives 4.2.", "As the Fermi level rises through the gap, the defect's charge seems to go from +1 to 0, then −2. (+1/0) lies 6.85 eV above the valence-band top and 0.73 eV below the conduction-band bottom. (0/−2) isn't settled: at a charge of −1, a further hole may well be held like the one before it, but this method can't show by how much. Whatever that state's energy, the charges 0 and −2 cross 7.02 eV above the valence-band top and 0.56 eV below the conduction-band bottom. The charge of 0 may not be stable at all, since the state at a charge of −1 may lie lower.", "Counting from the valence-band top, the study from r²SCAN's energies, in HSE06's gap of 6.2 eV, has (+1/0) at 5.34 eV; (0/−2) unsettled at 6.07 eV. That puts (+1/0) 0.89 eV below HSE06's conduction-band bottom. That study's energy at a charge of 0 isn't plain r²SCAN's, whose self-interaction tends to spread a carrier. The trapped electron's energy is taken from its orbital, as calculated in the same structure without that carrier.", "At a charge of +1, it has 6 O at 2.22 to 2.38 Å, where Ca had 6 O at 2.29 to 2.46 Å. At a charge of 0, with one unpaired electron and 75% of the atoms' spin on one Zr, it has 6 O at 2.22 to 2.40 Å, where Ca had 6 O at 2.29 to 2.46 Å. At a charge of −2, with one unpaired electron and 65% of the atoms' spin on one Zr, it has 6 O at 2.21 to 2.69 Å, where Ca had 6 O at 2.29 to 2.46 Å, and lies 0.3 Å off the site.", "At a charge of −3, DD-RSH-CAM leaves a force of 0.7 eV/Å, net of any in the perfect cell, on an atom of a localised state that misses being stable by 0.04 eV, so that state might gain up to some tenths of an eV by relaxing. With self-interaction taken out, the study in r²SCAN traps an electron 0.89 eV from the conduction-band bottom, at a charge of 0. Methods can differ by half an eV or more on such a carrier, even on one structure.", "At a charge of −1 the extra electrons spread widely from each of the search's usual starting structures that settled in PBEsol, whose conduction band lies too low. A DX centre isn't ruled out."], "on_the_method": {"known_error": "This sort of defect wasn't checked systematically, but donors' levels deeper than 0.1 eV were 0.4 eV from measured ones on average, and anion vacancies' 0.2 eV."}}, "run_times": {"this_property": ["Our DFT code, r²SCAN DFPT permittivity and Born charges with their ground state (10 atoms, 4×4×4 k-mesh, further k-points of its own for the field's response): 9 s on 16 vCPUs (AMD EPYC).", "Our DFT code, RPA@r²SCAN dielectric matrix at one q-point with its ground state (10 atoms, 4 k-points, 1,262 empty bands, 150 eV screening cutoff): 5 s on 16 vCPUs (AMD EPYC).", "Our DFT code, DD-RSH-CAM single point (10 atoms, 50 k-points): 28 s on 16 vCPUs (Intel Xeon).", "Our DFT code, DD-RSH-CAM's screened stand-in single point with band energies (10 atoms, 50 k-points, bands at 6 k-points): 65 s on 16 vCPUs (Intel Xeon).", "Our DFT code, r²SCAN single point (10 atoms, 4×4×4 k-mesh): 6 s on 4 vCPUs (AMD EPYC).", "Our DFT code, HSE06 single point with band energies (10 atoms, 50 k-points, bands at 6 k-points): 74 s on 16 vCPUs (AMD EPYC).", "Our DFT code, r²SCAN single point with band energies (10 atoms, 5×5×5 k-mesh, bands at 4 k-points): 5 s on 4 vCPUs (AMD EPYC).", "Our DFT code, r²SCAN DFPT Γ-point phonons, permittivity and Born charges with their ground state (10 atoms, 4×4×4 k-mesh, further k-points of its own for the field's response): 19 s on 16 vCPUs (AMD EPYC).", "pydefect, finite-size charge corrections, 32 runs: 2 to 4 s each on 4 vCPUs, summing to 82 s.", "Its runs, timed or not, include those on the perfect crystal, and the semilocal search for the defect's structures."]}}